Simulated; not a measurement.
{"formula": "Ni2Zn2Ga", "space_group": "C2/m", "property": "electric field gradients and quadrupole couplings", "method": {"name": "r²SCAN", "program": "our DFT code", "known_error": "In our tests on 74 crystals, 83 quadrupole couplings of various elements lay typically 10% from the measured ones, and within 25% four times in five, though small ones can be far off."}, "notes": ["The gradients are for atoms at rest. Vzz is the tensor's principal value of largest size. A coupling is the size of eQVzz/h, for the isotope's tabulated quadrupole moment Q (Stone, IAEA, INDC(NDS)-0833, 2021).", "The gradient at Ni is less sure than the known error says. In our repeats of gradients over 0.3 × 10²¹ V/m² that passed our other checks, our DFT code's and VASP's sizes differed by over a quarter at 17 of 48 sites of Ni and 12 of 44 of Ir, against 4% of all others."], "caution": "Some of these results are doubtful; see the notes after them.", "structure": {"cell": {"a": 7.348, "b": 3.837, "c": 5.262, "beta": 124.58}, "sites": [["Ni", "4i", 0.4033, 0, 0.1923], ["Zn", "4i", 0.1994, 0, 0.6148], ["Ga", "2a", 0, 0, 0]], "relaxed_in": "r²SCAN", "starting_structure": "a calculated one from the Alexandria database"}, "values": {"sites": {"Ni": {"Vzz_1e21_V_per_m2": -2.21, "asymmetry": 0.31, "isotope": "61Ni", "quadrupole_coupling_size_MHz": 8.64, "highest_NQR_line_MHz": 4.39}, "Zn": {"Vzz_1e21_V_per_m2": 1.49, "asymmetry": 0.56, "isotope": "67Zn", "quadrupole_coupling_size_MHz": 4.4, "highest_NQR_line_MHz": 1.25}, "Ga": {"Vzz_1e21_V_per_m2": 8.22, "asymmetry": 0.07, "Vzz_axis": "at 73° to its shortest bond (to Ni)", "isotope": "69Ga", "quadrupole_coupling_size_MHz": 34.0, "highest_NQR_line_MHz": 17.0}}}, "ground_state": {"method": "r²SCAN", "program": "our DFT code", "energy_above_hull_meV_per_atom": 63, "magnetic_order": "none"}, "notes_on_the_results": {"notes": ["By Löwdin's projections, Ga's p orbital along the axis of Vzz holds 0.98 electrons, and the two across it 1.05 each on average. These counts move charge from anions to cations, so they compare only between sites with like neighbours, and to about 0.03 electron. In our tests an imbalance of under 0.2 electron followed the gradient poorly.", "At Ni and Zn, a coarser mesh of k-points may change the gradient by up to a quarter, or by 0.04 × 10²¹ V/m² where it is small."]}, "run_times": {"this_property": ["Our DFT code, r²SCAN single point with electric field gradients, 2 runs (5 atoms): 15 s (3,024 k-points) and 25 s (6,292 k-points) on 16 vCPUs (AMD EPYC).", "Our DFT code, r²SCAN single point (5 atoms, 1,485 k-points): 37 s on 4 vCPUs (AMD EPYC).", "Together these used 13 vCPU-minutes."]}}